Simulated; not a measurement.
{"material": "Al0.83Sc0.17N with Ga on 16.7% of the cation sites, stress-free", "series": ["Wurtzites with 8 Ga on cation sites, in a cell of 48 formula units, stress-free: the host changes", "Al0.83Sc0.17N with 8 X on cation sites, in a cell of 48 formula units, stress-free: the element X changes", "Al0.83Sc0.17N with n Ga on cation sites, in a cell of 48 formula units, stress-free: the number n changes"], "method": "Plane-wave PAW DFT in our DFT code, with static nuclei, in a neutral periodic cell of 48 formula units, Al32Sc8Ga8N48. Structures were searched with the learned potential PET-MAD, which also proposed the steps, and relaxed on r²SCAN+rVV10's forces at the k-point (¼, ¼, ¼). Values in r²SCAN, PBEsol and LDA are each relaxed again in that functional, on its own lattice, and HSE06's are single points on the r²SCAN+rVV10 structures. Energies, gaps and charges are taken on four k-points that include Γ, after a search for lower electronic states, which also tries spin in the main method, and in the others if the gap is narrow. A gap is between the last filled and the first empty level there, a defect's included. The smooth cutoff is centred at 570 eV, or 510 eV in HSE06. The cell's size and c/a are free, and it keeps its hexagonal shape. The cations are in one fixed quasi-random arrangement. Coordinations are Hoppe's effective ones, with their weighted bond lengths. The dopants' and vacancies' sites aren't searched again in the reversed state, so it can differ in energy. Uniform reversal is a climbing elastic band on which the columns of atoms along c are held in step. The atoms are otherwise free. A barrier is its top over the starting state. That top wasn't tested for a second unstable direction, so a lower way may lie beside it. The polarisation is half the charge that a reversal moves along c, by Berry phases. Those phases, and the images' and the reversed state's energies, are at (¼, ¼, ¼). The steepest slope is the field along c at which the band's own path would run downhill throughout. Nothing is relaxed in a field, so it only estimates the intrinsic coercive field. Real films switch by nuclei and moving walls, at lower fields. The free path holds no atoms, and its barrier depends on the cell's size. It was searched with PET-MAD, on which its way between the saddles rests. The other methods have only the saddle that is highest in the main one.", "known_errors": ["The checks against measurements give mean differences, for r²SCAN+rVV10 unless another method is named. Our marks were set beforehand. A value's is in brackets, and changes between compositions or stresses have to be within 50% of their size, with 80% going the right way.", "The polarisation, against the remanent one of AlScN, AlBN, AlYN, AlGdN, GaScN and ZnMgO films: 7% off on 15 values (mark 10%); the changes are 37% off; 6 of 6 go the right way. This met our marks.", "The steepest slope of a uniform reversal's energy against its polarisation, in stress-free cells, against alloy films' coercive fields: 4.0 times as large on 9 values (mark 50%). This missed our marks. In clamped AlScN it's 6 times. Films switch by nuclei and moving walls.", "That slope's relative changes, against those of coercive fields: the changes are 39% off; 12 of 14 go the right way. This met our marks.", "Barriers have no measured values. Other dopants weren't checked, nor the effects of vacancies.", "VASP's r²SCAN+rVV10 differs by 1% on 6 barriers (of 228 meV per formula unit on average).", "In undoped crystals, on 24 barriers (of 409 meV per formula unit on average), the differences from the RPA are 3% for r²SCAN+rVV10, 4% for r²SCAN, 8% for PBEsol, 4% for LDA and 2% for HSE06.", "The free path is searched twice, the second time harder, and the lower sound one is kept. ", "Our DFT code warns that the Berry phases' mesh is coarse, but 2×2×4 k-points changed 7 polarisations by 0.2% at most.", "Another quasi-random arrangement of the dopants changed 12 uniform barriers by 4% on average, and 19 meV per formula unit at most."], "starting_state": {"r²SCAN+rVV10": {"a_A": 3.188, "c_A": 5.048, "c_over_a": 1.583, "mean_u": 0.3849, "least_and_most_buckling_of_a_column_A": [0.38, 0.65], "volume_per_cation_site_A3": 22.22, "by_element": {"Al": {"coordination": 4.0, "bond_A": 1.898, "bader_charge_e": 2.5}, "Ga": {"coordination": 4.0, "bond_A": 1.953, "bader_charge_e": 1.65}, "Sc": {"coordination": 4.0, "bond_A": 2.065, "bader_charge_e": 1.89}, "N": {"coordination": 3.9, "bond_A": 1.924, "bader_charge_e": -2.25}}}, "gap_eV": {"r²SCAN+rVV10": 4.14, "HSE06": 4.92}}, "uniform_reversal": {"by the layered hexagonal structure": {"motion": "Each buckled layer flattens, and buckles the other way.", "barrier_meV_per_formula_unit": {"r²SCAN+rVV10": 204.0, "r²SCAN": 214.8, "PBEsol": 168.5, "LDA": 165.5, "HSE06": 203.2}, "polarisation_uC_per_cm2": {"r²SCAN+rVV10": 124.9, "r²SCAN": 124.8, "PBEsol": 124.2, "LDA": 126.1}, "steepest_slope_as_a_field_there_and_back_MV_per_cm": {"r²SCAN+rVV10": [25.4, 25.2], "r²SCAN": [26.5, 26.6], "PBEsol": [21.4, 21.2], "LDA": [21.8, 21.9]}, "reversed_state's_energy_meV_per_formula_unit": {"r²SCAN+rVV10": 2.3, "r²SCAN": 2.3, "PBEsol": 2.0, "LDA": 2.0}, "r²SCAN+rVV10": {"anions'_mean_travel_against_the_cations_A": 1.161, "effective_charge_of_an_anion_over_that_travel_e": -2.98, "images": {"charge_switched_uC_per_cm2": [0.0, 7.5, 17.9, 32.7, 54.6, 85.4, 127.7, 167.6, 196.8, 217.7, 231.9, 242.3, 249.9], "energy_meV_per_formula_unit": [0.0, 12.1, 45.7, 97.0, 155.8, 196.5, 203.9, 194.8, 153.5, 96.8, 47.7, 14.2, 2.3], "largest_force_left_eV_per_A": 0.03}}, "top": {"r²SCAN+rVV10": {"a_A": 3.363, "c_A": 4.289, "c_over_a": 1.275, "mean_u": 0.5023, "least_and_most_buckling_of_a_column_A": [-0.01, -0.01], "volume_per_cation_site_A3": 21.0, "by_element": {"Al": {"coordination": 4.5, "bond_A": 1.96, "bader_charge_e": 2.52}, "Ga": {"coordination": 4.5, "bond_A": 1.995, "bader_charge_e": 1.72}, "Sc": {"coordination": 4.9, "bond_A": 2.097, "bader_charge_e": 1.89}, "N": {"coordination": 4.5, "bond_A": 1.984, "bader_charge_e": -2.28}}}, "gap_eV": {"r²SCAN+rVV10": 2.66, "HSE06": 3.56}}}}, "lowest_free_path_found": {"search": "PET-MAD relaxed 10 paths, towards 1 reversed state. The one that was kept, by its r²SCAN+rVV10 top, began as the route by the layered hexagonal structure, taken by single columns. It has 20 high summits in PET-MAD, of which r²SCAN+rVV10 refined 2.", "barrier_meV_per_formula_unit": {"r²SCAN+rVV10": 79.7, "r²SCAN": 76.8, "PBEsol": 76.4, "LDA": 79.7, "HSE06": 76.1}, "r²SCAN+rVV10": {"barrier_eV_per_cell": 3.83, "barrier_over_the_lowest_uniform_one": 0.39, "columns_at_the_top": {"under a fifth of the way": 13, "on their way": 2, "over four fifths of the way": 9}}, "top": {"r²SCAN+rVV10": {"a_A": 3.206, "c_A": 5.065, "c_over_a": 1.58, "mean_u": 0.4777, "least_and_most_buckling_of_a_column_A": [-0.65, 0.65], "volume_per_cation_site_A3": 22.54, "by_element": {"Al": {"coordination": 4.0, "bond_A": 1.894, "bader_charge_e": 2.5}, "Ga": {"coordination": 3.8, "bond_A": 1.94, "bader_charge_e": 1.64}, "Sc": {"coordination": 4.0, "bond_A": 2.071, "bader_charge_e": 1.89}, "N": {"coordination": 3.8, "bond_A": 1.919, "bader_charge_e": -2.25}}}, "gap_eV": {"r²SCAN+rVV10": 3.5, "HSE06": 4.3}}}, "changes": {"from": "AlN with Sc on 16.7% of the cation sites, stress-free", "the barrier to uniform reversal by the layered hexagonal structure, in meV per formula unit": {"r²SCAN+rVV10": 54.6, "r²SCAN": 56.1, "PBEsol": 52.5, "LDA": 53.8, "HSE06": 56.3, "methods_agree_on_the_sign": "yes"}, "the barrier on the lowest free path found, in meV per formula unit": {"r²SCAN+rVV10": 2.9, "r²SCAN": 2.8, "PBEsol": 2.6, "LDA": 3.3, "HSE06": 2.4, "methods_agree_on_the_sign": "yes"}, "the polarisation that reverses by the layered hexagonal structure, in μC/cm²": {"r²SCAN+rVV10": 1.5, "r²SCAN": 1.3, "PBEsol": 1.9, "LDA": 2.3, "methods_agree_on_the_sign": "yes"}}, "r²SCAN+rVV10_structure_at_the_top_by_the_layered_hexagonal_structure": {"cell_A": [[10.089, 0.0, 0.0], [0.0, 11.65, 0.0], [0.0, 0.0, 8.577]], "fractional_positions": {"Al": "0.0017 0.0016 0.9694; 0.1639 0.2476 0.9725; 0.9990 0.1635 0.2168; 0.1645 0.4115 0.2159; 0.9980 0.0011 0.4714; 0.9984 0.1650 0.7240; 0.0039 0.5019 0.9691; 0.1621 0.7551 0.9681; 0.1622 0.9220 0.2164; 0.9981 0.5008 0.4714; 0.1604 0.7551 0.4729; 0.9997 0.6685 0.7229; 0.1609 0.9209 0.7245; 0.3293 0.0003 0.9699; 0.4999 0.2458 0.9747; 0.3309 0.1677 0.2146; 0.4982 0.4079 0.2202; 0.5020 0.2461 0.4681; 0.3317 0.1653 0.7272; 0.3297 0.4951 0.9729; 0.4992 0.7534 0.9685; 0.4986 0.9226 0.2183; 0.5028 0.7542 0.4732; 0.5017 0.9210 0.7228; 0.8344 0.2492 0.9680; 0.6678 0.1654 0.2225; 0.8341 0.2477 0.4727; 0.6682 0.1646 0.7189; 0.8403 0.7512 0.9685; 0.8398 0.9197 0.2187; 0.6685 0.4977 0.4707; 0.8378 0.9178 0.7218", "Ga": "0.1608 0.2469 0.4685; 0.1609 0.4101 0.7233; 0.0038 0.6700 0.2181; 0.6713 0.9995 0.4701; 0.8383 0.4160 0.7201; 0.6673 0.4998 0.9722; 0.8370 0.7512 0.4715; 0.6731 0.6719 0.7213", "Sc": "0.3305 0.0010 0.4715; 0.5052 0.4095 0.7255; 0.3305 0.6690 0.2189; 0.3295 0.4932 0.4691; 0.3306 0.6712 0.7226; 0.6693 0.0005 0.9712; 0.8354 0.4133 0.2202; 0.6685 0.6698 0.2203", "N": "0.0009 0.0030 0.2199; 0.1629 0.2458 0.2117; 0.9958 0.1632 0.4735; 0.1505 0.4101 0.4637; 0.9987 0.0028 0.7233; 0.1643 0.2434 0.7314; 0.9971 0.1657 0.9699; 0.1638 0.4137 0.9780; 0.0109 0.5059 0.2200; 0.1591 0.7622 0.2184; 0.0032 0.6644 0.4799; 0.1530 0.9151 0.4725; 0.0025 0.5031 0.7228; 0.1545 0.7601 0.7251; 0.0023 0.6656 0.9633; 0.1647 0.9202 0.9709; 0.3305 0.0025 0.2151; 0.4997 0.2431 0.2206; 0.3333 0.1775 0.4714; 0.5107 0.4076 0.4681; 0.3302 0.0000 0.7283; 0.5004 0.2334 0.7242; 0.3325 0.1666 0.9728; 0.4971 0.4118 0.9791; 0.3322 0.4862 0.2166; 0.4995 0.7641 0.2205; 0.3311 0.6775 0.4723; 0.5077 0.9147 0.4737; 0.3254 0.4929 0.7283; 0.5086 0.7594 0.7237; 0.3316 0.6662 0.9716; 0.4889 0.9153 0.9700; 0.6686 0.0000 0.2227; 0.8344 0.2373 0.2231; 0.6679 0.1685 0.4714; 0.8353 0.4152 0.4734; 0.6712 0.0001 0.7205; 0.8334 0.2461 0.7199; 0.6684 0.1775 0.9725; 0.8398 0.4148 0.9685; 0.6549 0.4932 0.2274; 0.8446 0.7585 0.2152; 0.6654 0.6658 0.4744; 0.8386 0.9181 0.4713; 0.6767 0.5051 0.7179; 0.8397 0.7550 0.7268; 0.6682 0.6716 0.9688; 0.8468 0.9130 0.9717"}}, "run_times": ["one route's r²SCAN+rVV10 relaxations and elastic bands in our DFT code, with starts and steps from PET-MAD (96 atoms): 657 s on 8 vCPUs (AMD EPYC).", "a search for paths with PET-MAD, and its r²SCAN+rVV10 saddles in our DFT code, 2 runs (96 atoms): 1,780 to 5,494 s each on 16 vCPUs (AMD EPYC).", "r²SCAN+rVV10 single points in our DFT code, with a search for lower electronic states and Bader charges (96 atoms): 365 s on 16 vCPUs (AMD EPYC).", "the phases, bands and saddle relaxed again in r²SCAN, in our DFT code, with steps from PET-MAD (96 atoms): 442 s on 8 vCPUs (AMD EPYC).", "r²SCAN single points in our DFT code, with a search for lower electronic states (96 atoms): 177 s on 16 vCPUs (AMD EPYC).", "the phases, bands and saddle relaxed again in PBEsol, in our DFT code, with steps from PET-MAD (96 atoms): 587 s on 8 vCPUs (AMD EPYC).", "PBEsol single points in our DFT code, with a search for lower electronic states (96 atoms): 45 s on 16 vCPUs (AMD EPYC).", "the phases, bands and saddle relaxed again in LDA, in our DFT code, with steps from PET-MAD (96 atoms): 1,196 s on 8 vCPUs (AMD EPYC).", "LDA single points in our DFT code, with a search for lower electronic states (96 atoms): 49 s on 16 vCPUs (AMD EPYC).", "HSE06 single points in our DFT code, with a search for lower electronic states (96 atoms): 37 s on one H200.", "r²SCAN+rVV10 single points in our DFT code, with a search for lower electronic states and Berry phases (96 atoms): 249 s on 16 vCPUs (AMD EPYC).", "r²SCAN single points in our DFT code, with a search for lower electronic states and Berry phases (96 atoms): 320 s on 16 vCPUs (AMD EPYC).", "PBEsol single points in our DFT code, with a search for lower electronic states and Berry phases (96 atoms): 77 s on 16 vCPUs (AMD EPYC).", "LDA single points in our DFT code, with a search for lower electronic states and Berry phases (96 atoms): 72 s on 16 vCPUs (Intel Xeon)."]}